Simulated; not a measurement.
{"formula": "Ac2TcO6", "space_group": "P2_1/c", "property": "a calculation that gave no result", "of": {"calculation": "magnetocrystalline anisotropy", "settings": {"functional": "r2SCAN", "self-consistent": false}}, "method": {"name": "magnetocrystalline anisotropy, for the crystal as relaxed in r²SCAN", "program": "dft"}, "notes": ["The remaining notes are on the crystal's structure and ground state.", "r²SCAN can choose the wrong magnetic order, or give one to a crystal that really has none."], "caution": "The crystal's structure or ground state is in some doubt; see the notes after the results.", "structure": {"cell": {"a": 5.626, "b": 6.472, "c": 9.233, "beta": 121.74}, "sites": [["Ac", "4e", 0.2818, 0.0921, 0.7492], ["Tc", "2a", 0, 0, 0], ["O", "4e", 0.1169, 0.0459, 0.2346], ["O", "4e", 0.1885, 0.7455, 0.0601], ["O", "4e", 0.3378, 0.1422, 0.0455]], "relaxed_in": "r²SCAN", "starting_structure": "a calculated one from the Alexandria database"}, "ground_state": {"method": "r²SCAN", "program": "dft", "energy_above_hull_meV_per_atom": 39, "magnetic_order": "ferromagnetic", "kind_of_order_is_decided_in_this_method": false}, "notes_on_the_results": {"notes": ["The anisotropy is not settled, since second variation couldn't be solved, and self-consistent runs alone aren't made for an order of so low a symmetry. The finest k-mesh has 126 points, with a smearing of 0.1 eV.", "The remaining notes are on the crystal's structure and ground state.", "The magnetic order is undecided, since the lowest states are too close to rank with confidence.", "The gap depends on the order: in r²SCAN and on the same k-points, another state, with opposed spins and no net moment, has a gap of 0.27 eV.", "Without a U, the gap in r²SCAN of a compound with moments on an open d shell can be several times too narrow."]}, "run_times": {"this_calculation": ["r²SCAN single point with force-theorem magnetic anisotropy, stopped by an error (18 atoms, 126 k-points, spin-polarised): 2.6 min on 16 vCPUs (Intel Xeon).", "r²SCAN single point (18 atoms, 126 k-points, spin-polarised): 53 s on 16 vCPUs (Intel Xeon).", "pymatgen, Ewald sums of magnetic dipoles: 2 s on 4 vCPUs (AMD EPYC).", "Together these used 56 vCPU-minutes."]}}